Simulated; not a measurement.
{"formula": "RbBi2", "space_group": "Fd-3m", "property": "sound speeds, the Debye temperature, and rough estimates of the thermal conductivity", "method": {"name": "Christoffel's equation for sound, starting from the crystal as relaxed in rVV10", "program": "VASP 6.6.1", "run_in": "rVV10", "by_quantity": ["Debye temperature, longitudinal speed of sound, transverse speed of sound: rVV10, from the elastic constants"], "in_general": "The elastic constants, from strained cells in the ground state's own method, give the speeds and the Debye temperature. Cahill's model gives the conductivity of a glass, and Slack's formula a rough one for the crystal, with no scattering calculated and the anharmonicity guessed from Poisson's ratio. In our test on 51 measured crystals, with r²SCAN's elastic constants, Slack's was typically off by a factor of 2.6, either way. The ground state's own program gives the stresses. Our own scripts fit the elastic constants to them, and apply the published formulas."}, "values": {"longitudinal_sound_speed_of_a_polycrystal_in_km/s": 2.43, "shear_sound_speed_of_a_polycrystal_in_km/s": 1.13, "Debye_mean_of_the_sound_speeds_in_km/s": 1.27, "highest_sound_speed_in_any_direction_in_km/s": 2.43, "lowest_sound_speed_in_any_direction_in_km/s": 1.12, "acoustic_impedance_of_a_polycrystal_in_MRayl": 17.8, "Debye_temperature_from_the_elastic_constants_in_K": 112, "least_lattice_thermal_conductivity_at_300_K_by_Cahill's_model_in_W/(m_K)": 0.23, "lattice_thermal_conductivity_at_300_K_by_Slack's_formula_in_W/(m_K)": null}, "structure": {"origin_choice": 2, "cell": {"a": 9.699}, "sites": [["Rb", "8a", 0.125, 0.125, 0.125], ["Bi", "16d", 0.5, 0.5, 0.5]], "relaxed_in": "rVV10", "starting_structure": "a calculated one from the Materials Project"}, "notes_on_the_results": {"notes": ["Sound, from the elastic constants by VASP's rVV10: in a polycrystal 2.43 km/s lengthwise and 1.13 in shear, from a bulk modulus of 30.8 GPa, a shear modulus of 9.3 GPa and a density of 7.33 g/cm³. Its acoustic impedance is 17.8 MRayl.", "The three waves' speeds in km/s are 2.42, 1.13 and 1.13 along a. Over all directions they range from 1.12 to 2.43.", "Debye temperature: 112 K, from a mean speed of 1.27 km/s, which is over the single crystal's directions and weights the slowest waves most.", "Cahill's model gives 0.23 W/(m K) at 300 K for the conductivity that its lattice would have as a glass, which is roughly the least that it could have.", "In rVV10 it is a metal, whose electrons carry and scatter heat, so Slack's estimate is left out."]}, "run_times": {"this_calculation": ["The learned potential PET-OMat, finite-difference Hessian to precondition DFT's relaxation, 2 runs (6 atoms): 9 s each on 4 vCPUs (AMD EPYC).", "VASP, rVV10 relaxation in a fixed cell for the elastic constants, 2 runs (6 atoms, 10×10×10 k-mesh, 2 steps): 9.2 to 11 min each on 16 vCPUs (AMD EPYC).", "Together these used 5.3 vCPU-hours."]}}